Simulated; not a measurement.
{"formula": "YCrSbO6", "space_group": "P-31c", "property": "magnetic ordering temperature, exchange couplings and magnons", "method": {"name": "r²SCAN+U (U = 1 eV on Cr) fit to collinear orders' energies, with a classical Monte Carlo", "program": "The DFT code and UppASD 6.0.2", "known_error": "On oxides and fluorides with a U it was mostly too low, and came within a quarter of the measured ordering temperature for 7 of 9 in our first test but only 1 of 11 in a second, where it gave 0.1 to 2 times the measured one, and it was far too high for a ferromagnetic iodide."}, "notes": ["The couplings are from the energies of collinear orders, with the relaxed crystal held. 10 runs were made, in cells of up to 36 atoms. The k-meshes have 48 to 108 points.", "The Curie–Weiss temperature is much rougher than an ordering temperature, and can have the wrong sign where couplings compete.", "A coupling's neighbours are the number of such pairs that an atom of its first site has, on average.", "With the same couplings, quantum spins S would have mean-field and Curie–Weiss temperatures (S + 1)/S times as large as these classical ones.", "With a U the couplings and magnons may still be too strong. Classical spins order too low, which can hide that in the temperature.", "The values leave out spin–orbit coupling.", "The remaining notes are on the crystal's structure and ground state.", "r²SCAN+U can choose the wrong magnetic order, or give one to a crystal that really has none."], "values": {"curie_temperature_K": 18, "mean_field_temperature_K": 23, "curie_weiss_temperature_K": 23, "model_keeps_the_order": true, "magnon_bandwidth_meV": 8.1, "spin_wave_stiffness_meV_Å2": 27, "exchange_stiffness_pJ_per_m": 0.2, "mean_spins_with_what_they_induce_μB": {"Cr": 2.0}, "chief_couplings": [{"pair": "Cr–Cr", "distance_Å": 5.11, "neighbours": 6, "J_meV": 0.49}, {"pair": "Cr–Cr", "distance_Å": 5.68, "neighbours": 6, "J_meV": 0.52}, {"pair": "Cr–Cr", "distance_Å": 7.64, "neighbours": 6, "J_meV": -0.04}]}, "structure": {"cell": {"a": 5.112, "c": 9.709}, "sites": [["Y", "2b", 0, 0, 0], ["Cr", "2c", "1/3", "2/3", 0.25], ["Sb", "2d", "2/3", "1/3", 0.25], ["O", "12i", 0.0093, 0.3649, 0.1408]], "relaxed_in": "r²SCAN+U (U = 1 eV on Cr)", "starting_structure": "a calculated one from the Alexandria database"}, "ground_state": {"method": "r²SCAN+U", "program": "dft", "energy_above_hull_meV_per_atom": 51, "magnetic_order": "ferromagnetic"}, "notes_on_the_results": {"notes": ["They are fitted to E = −Σ J e·e over pairs of unit vectors, so a positive J favours parallel spins. There are 3 couplings, out to 7.6 Å, which take in those of longer bonds. The fit misses the energies by 0.01 meV per spin, where those energies span 4.1 meV per spin.", "All of one atom's couplings add up to: Cr +5.82 meV.", "In the model this order is stable against every small turn, so no spiral, canting or other order lies lower.", "The magnons are from linear spin-wave theory without anisotropy. Their stiffness is the geometric mean of three principal values that run from 24 to 34 meV Å².", "The remaining notes are on the crystal's structure and ground state.", "In our tests on oxides of tetravalent or pentavalent Cr, so narrow a gap in r²SCAN with a U was typically a quarter of HSE06's. So it may be several times too narrow, though the only one that we could set against measurement was too wide."]}, "run_times": {"this_property": ["r²SCAN+U single point, 2 runs (18 atoms, 108 k-points, spin-polarised): 26 to 41 s each on 4 vCPUs (AMD EPYC).", "r²SCAN+U single point, 8 runs (36 atoms, spin-polarised): from 15 s (48 k-points) to 62 s (54 k-points) on 16 vCPUs (AMD EPYC), summing to 4.0 min.", "UppASD, classical Heisenberg Monte Carlo temperature scan with the model's ground state and spin waves (2 spins and 18 couplings per cell, supercells of some thousands of spins): 15 s on 16 vCPUs (Intel Xeon).", "Together these used 73 vCPU-minutes."]}}